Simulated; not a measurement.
{"formula": "Ac5Am", "space_group": "Cmmm", "property": "Bader charges", "method": {"name": "r²SCAN, with Bader's analysis of the density", "program": "our DFT code", "known_error": "In our tests on over 100 crystals, our DFT code's and VASP's mean charges of an element differed by 0.01 e in the median, and by about 0.3 e at most, in perchlorates, where our DFT code's match a calculation with all the electrons."}, "notes": ["A Bader charge is not an oxidation state: in a salt it's usually smaller, and in an alloy it also counts how the atoms share the space.", "Our own script averages the atoms' charges, and gives any maximum of the density on a bond between two like atoms of a non-metal or metalloid to those atoms.", "Electrons between the atoms, as in an electride, count as an atom's unless the density has a maximum there.", "The values leave out spin–orbit coupling.", "The remaining notes are on the crystal's structure and ground state.", "Nearly all the compounds of Am from which the hull is built are copies of like elements' compounds, so a missing competing phase is likelier than usual.", "A partly filled 5f shell has several states in r²SCAN, and a calculation can end in one that is up to 0.1 eV per atom above the lowest, with another gap and another ranking of the magnetic orders. In our tests, r²SCAN's volumes for metals with moments on americium ran from 4 to 15% too large. In our tests against measurement, r²SCAN bound trivalent americium too weakly, by about 0.8 eV for each Am atom, and tetravalent by 0.4. So it can make americium divalent where it really isn't.", "The ground state's moments on americium are the spins alone, without the orbital moments that spin–orbit coupling brings. In trivalent americium, the usual kind, the orbital moment cancels the spin, so americium may really have no moment.", "DFT can miss strong correlation in the 5f bands of americium, so the real states at the Fermi level may be quite different.", "r²SCAN can give a metal moments that are too large, or that the real one lacks, and can choose the wrong order."], "values": {"mean_charges_e": {"Ac": 0.04, "Am": -0.18}, "mean_basin_volumes_Å3": {"Ac": 45.2, "Am": 41.5}}, "structure": {"cell": {"a": 5.653, "b": 16.749, "c": 5.649}, "sites": [["Ac", "2a", 0, 0, 0], ["Ac", "4i", 0, 0.3333, 0], ["Ac", "4j", 0, 0.1667, 0.5], ["Am", "2c", 0.5, 0, 0.5]], "relaxed_in": "r²SCAN", "starting_structure": "a guess, made by putting other elements into another crystal's structure, with its cell estimated from like compounds, by learned potentials and a fit to DFT's volumes"}, "ground_state": {"method": "r²SCAN", "program": "our DFT code", "energy_above_hull_meV_per_atom": 1, "magnetic_order": "ferromagnetic"}, "run_times": {"this_property": ["Our DFT code, r²SCAN single point with Bader charges (6 atoms, 324 k-points, spin-polarised): 2.6 min on 4 vCPUs (Intel Xeon)."]}}